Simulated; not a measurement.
{"formula": "K3TlY2O6", "space_group": "C2/m", "property": "spin–orbit splittings at the band edges", "method": {"name": "r²SCAN with spin–orbit coupling", "program": "dft", "known_error": "In our tests on 11 semiconductors with no atom heavier than tellurium, r²SCAN's split-off energies were typically 5% under the measured ones (in Carrier and Wei, arXiv:cond-mat/0403409), while its gaps are usually too narrow, and its spin splittings have had only one test against measurement (Sakano et al., arXiv:1205.3005)."}, "notes": ["The bands, and so the gap, were made self-consistent with spin–orbit coupling, with no atom moved.", "The crystal has an inversion, which with time reversal keeps every level twofold, so no band's spins are split.", "Coordinates of k are in the reciprocal axes of the conventional cell.", "The remaining notes are on the crystal's structure and ground state.", "The gap in r²SCAN is typically 20 to 30% too narrow, by our tests."], "values": {"r²SCAN_gap_without_the_coupling_eV": 2.55, "r²SCAN_gap_with_the_coupling_eV": 2.55, "valence_top_at": "near k = (0.42, 0.42, −0.17)", "conduction_bottom_at": "Γ", "valence_spin_splitting_meV": 0, "valence_spin_splitting_coefficient_α_eV_Å": 0, "conduction_spin_splitting_meV": 0, "conduction_spin_splitting_coefficient_α_eV_Å": 0}, "structure": {"cell": {"a": 5.967, "b": 10.334, "c": 6.512, "beta": 107.73}, "sites": [["K", "2a", 0, 0, 0], ["K", "4g", 0, 0.3372, 0], ["Tl", "2d", 0, 0.5, 0.5], ["Y", "4h", 0, 0.1669, 0.5], ["O", "4i", 0.2237, 0, 0.6914], ["O", "8j", 0.2341, 0.3299, 0.6923]], "relaxed_in": "r²SCAN", "starting_structure": "a calculated one from the Alexandria database"}, "ground_state": {"method": "r²SCAN", "program": "dft", "energy_above_hull_meV_per_atom": 20, "magnetic_order": "none"}, "notes_on_the_results": {"notes": ["Without the coupling, neither edge is a threefold level that lies clear of the other bands, so no split-off energy is given."]}, "run_times": {"this_property": ["r²SCAN+SOC single point with band energies (12 atoms, 48 k-points, with a search for the band edges over many further k-points): 10 s on 16 vCPUs (Intel Xeon)."]}}